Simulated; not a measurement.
{"formula": "BaAuAs", "space_group": "P6_3/mmc", "property": "barrier to an atom's migration", "of": {"atom": "Ba", "mechanism": "vacancy", "path": "the easiest"}, "method": {"name": "r²SCAN+rVV10 in a supercell, on paths from nudged elastic bands in the learned potential PET-MAD", "program": "The DFT code, with UPET 0.3.1 and ASE 3.30 for the paths", "known_error": ""}, "notes": ["The barrier is the least energy, above the lowest form of one isolated vacancy, at which the hops that were found join into an endless path. The energy to make the vacancy, its binding to other defects, and zero-point motion are left out.", "The supercell has 54 atoms and repeats every 12.0 Å, with the crystal's lattice held. The vacancy is neutral, since the crystal is a metal.", "The potential's own figures and the size corrections come from structures that the learned potential PET-MAD relaxed and DFT didn't. The potential was trained on r²SCAN.", "Only hops between Ba's own sites were tried, though in an alloy a path through another element's may be lower.", "Each energy has its own size correction, for the strain between the defect and its periodic copies, which the potential finds in a cell of 324 atoms.", "The search follows a limited number of forms and hops, and can miss a lower path.", "Fixed settings of the search for hops, unless a run says otherwise: BFGS relaxes the defect's forms to 0.015 eV/Å or for 150 steps, whichever comes first. Each hop is first relaxed halfway along, in up to 5 of the roomiest ways past the atoms in between. Only hops that may bear on a barrier, and a few more, get a band, by one of those ways. Another way gets one only if its middle lies below that band's top, so a lower way can be missed. A band starts with 5 to 9 images between its ends, and has springs of 1 eV/Å² and the improved tangent. FIRE moves it to 0.3 eV/Å or for 25 steps, and then, with its top image climbing and looser limits for the others, to 0.04 eV/Å or for 80 steps. A band that passes a resting place is split there. A top image that hasn't settled is then moved on its own, by BFGS. A hop is given up if its ends relax to other places, if over 0.12 eV/Å is left on its top image, or if an atom jumps over 2.2 Å between images. In a larger cell BFGS relaxes each form and saddle to 0.01 eV/Å or for 110 steps, with a saddle kept from moving along its unstable mode, or along its band if none is found. It counts as lost there if its fastest atom's distance to one of its 4 nearest neighbours changes by over 0.3 Å. Any band still running 120 minutes into the search is stopped, and so is any relaxation at 180 minutes.", "Fixed settings of the denser bands in PET-MAD: up to 12 hops that still have no saddle, and may decide the easiest path or the barrier that was asked for, get such bands from two starts, and keep the lower. Those have 7 to 35 images between their ends, whatever number the run has set, and springs of 5 eV/Å². FIRE moves them whole for up to 250 steps, and only then do their top images climb, by BFGS. They are given up 220 minutes into the search, and in this potential the search's other two limits on time are 180 minutes longer than usual.", "Fixed settings of DFT's correction of a hop: it takes up to 10 quasi-Newton steps, which start from the potential's force constants and move no atom over 0.2 Å. They end once the next is predicted to change the energy by under 0.02 eV, or 0.06 after the last that is allowed, and that change is added. A saddle whose first forces reach 0.15 eV/Å (rms) is also tested by a step off it, if any step is left.", "The values leave out spin–orbit coupling."], "structure": {"cell": {"a": 4.553, "c": 9.032}, "sites": [["Ba", "2a", 0, 0, 0], ["Au", "2c", "1/3", "2/3", 0.25], ["As", "2d", "1/3", "2/3", 0.75]], "relaxed_in": "r²SCAN+rVV10", "starting_structure": "a calculated one from the Materials Project"}, "values": {"barrier_eV": 1.98, "path_crosses_the_crystal": "in the ab plane", "hops_calculated_in_DFT": [{"between": "two Ba sites", "length_Å": 4.55, "direction": "along a", "saddle_above_the_lowest_form_eV": 1.98}], "neighbours_of_the_moving_atom": {"at_the_limiting_saddle": "2 Au at 2.98 Å and 2 As at 3.07 Å", "nearest_other_atom_there": "Ba at 4.01 Å", "nearest_Au_there_had_they_not_moved": "2.61 Å", "nearest_Au_when_it_is_on_its_lattice_site": "6 at 3.47 Å"}, "size_correction_in_the_barrier_eV": -0.13, "by_the_learned_potential_alone": {"barrier_eV": 1.83, "energies_along_the_limiting_hop_without_size_correction_eV": [0.0, 0.23, 0.73, 1.3, 1.75, 1.97, 1.78, 1.33, 0.75, 0.23, 0.0], "limiting_hop_bows_by_Å": 0.0}}, "ground_state": {"method": "r²SCAN+rVV10", "program": "dft", "energy_above_hull_meV_per_atom": 0, "magnetic_order": "none"}, "notes_on_the_results": {"notes": ["On the potential's vacancy and saddle, r²SCAN+rVV10 found forces of 0.05 eV/Å (rms). Relaxing them in r²SCAN+rVV10 moved atoms by up to 0.09 Å. That took 1 step for the vacancy and 1 step for the saddle.", "Of 3 candidate hops, the potential has a finished band for 2. The search dropped 1 of the 3 beforehand, for lying over about 5 eV halfway or for sliding to another resting place. With no correction for the cell's size, it has the limiting hop's top at 1.97 eV. The lowest hop that this calculation left to the potential is one of 4.52 Å along c, with its top at 3.13 eV.", "Joining hops into one network in all three directions takes 3.35 eV, by a calculation that rests partly on structures which only the potential relaxed.", "In the supercell the potential has 1.97 eV for the saddle that limits its own easiest path, and on the same structures, with no atom moved, a second potential, PET-OMat, has 2.10 eV."]}, "run_times": {"this_property": ["The learned potential PET-MAD, relaxations and nudged elastic bands for a vacancy's hops, then single points of the smaller cell in PET-OMat (53 atoms, at least 2 paths, minima and saddles relaxed again with 323 atoms): 1.8 min on 16 vCPUs (Intel Xeon).", "The learned potential PET-MAD, finite-difference Hessian to precondition DFT's steps, 2 runs (53 atoms): 48 to 49 s each on 4 vCPUs (AMD EPYC).", "r²SCAN+rVV10 single point, 4 runs (53 atoms, 50 k-points): 40 to 74 s each on 16 vCPUs (AMD EPYC), summing to 3.8 min.", "Together these used 95 vCPU-minutes."]}}